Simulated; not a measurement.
{"formula": "RuCuGa2", "space_group": "Cmme", "property": "Mössbauer parameters", "of": {"nucleus": "99Ru"}, "method": {"name": "r²SCAN", "program": "dft", "known_error": "In our tests its isomer shifts missed 11 measured ones by 0.06 mm/s on average, of a range of 1.9."}, "notes": ["The parameters are for atoms at rest. Velocities are for the γ ray of 89.4 keV. The coupling is eQVzz, for the excited level's tabulated quadrupole moment Q of +231 mb (Stone, IAEA, INDC(NDS)-0833, 2021).", "The isomer shift is against Ru metal, from the density at the nucleus by a straight line that is fitted to the measured shifts of 11 sites. Four of those are complex ions, which we calculated in salts of our own choice. We haven't compared this nucleus's calculated couplings with measured ones."], "values": {"sites": {"Ru": {"isomer_shift_mm_per_s": -0.61, "quadrupole_coupling_mm_per_s": -0.6, "Vzz_1e21_V_per_m2": -7.7, "asymmetry": 0.18, "Vzz_axis": "along b"}}}, "structure": {"cell": {"a": 5.018, "b": 8.276, "c": 5.155}, "sites": [["Ru", "4g", 0, 0.25, 0.3118], ["Cu", "4a", 0.25, 0, 0], ["Ga", "4b", 0.25, 0, 0.5], ["Ga", "4g", 0, 0.25, 0.8195]], "relaxed_in": "r²SCAN", "starting_structure": "a calculated one, made by putting other elements into a structure from the Materials Project or the Crystallography Open Database and relaxing it with the learned potential PET-OMat"}, "ground_state": {"method": "r²SCAN", "program": "dft", "energy_above_hull_meV_per_atom": 45, "magnetic_order": "none"}, "notes_on_the_results": {"notes": ["By Löwdin's projections, Ru's d orbitals hold 7.59 electrons, and dxy + dx²−y² − (dxz + dyz)/2 − dz² is −0.08, with z along the axis of Vzz. These counts move charge from anions to cations, so they compare only between sites with like neighbours, and to about 0.03 electron. A positive imbalance makes Vzz more positive, but uneven p orbitals, which aren't counted, often outweigh it."]}, "run_times": {"this_property": ["r²SCAN single point with electric field gradients, 2 runs (8 atoms): 18 s (1,800 k-points) and 29 s (4,212 k-points) on 16 vCPUs (AMD EPYC).", "r²SCAN single point (8 atoms, 800 k-points): 45 s on 4 vCPUs (AMD EPYC).", "Together these used 16 vCPU-minutes."]}}